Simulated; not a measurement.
{"film": "amorphous In–Ga oxide (In:Ga = 1:1)", "defect": "one H in an oxygen vacancy", "method": "Plane-wave PAW DFT in VASP 6.6.1, with the potentials In_d, Ga_d_GW, Zn, O and H, at 450 eV, in a periodic amorphous cell of about 72 metal atoms, made self-consistent at the one k-point (¼, ¼, ¼). Each run begins with a rough one in PBEsol, which in a charged cell gives a BRMIX warning, as it starts from neutral atoms. Every run is a single point at a structure that r²SCAN relaxed in our DFT code, in a cell that a learned potential had quenched. A defect's structure is a minimum from a search about one site. It needn't be the lowest there, nor its charge the stable one. The cell has one defect for about 100 O, and a uniform background cancels any charge. Its O are matched to the perfect film's by the least movement, which also names any vacant site, and a distance from the defect is from the nearest of that site and its H. r²SCAN and LAK are meta-GGAs, and HSE06 is a screened hybrid. A shift is a core electron's binding energy, as XPS sees it, less its element's mean in the perfect cell. An initial-state shift has no hole, and is that of the depth of r²SCAN's 1s level, for the metals too. A shift with the hole comes from the cost in total energy of taking an electron from one atom's O 1s, In 3d, Ga 2p or Zn 2p shell and out of the cell, while the valence electrons relax, without spin, and the atoms and the other core electrons are held. That cost less the 1s level's depth is set against its mean over eight O, or two atoms of that metal, drawn at random from the perfect cell, and the difference is added to the initial-state shift. A defect's cell is aligned with the perfect one on the levels of the half of the atoms that lie furthest from the defect. The atoms described are any hydroxyl's O, the nearest metal to any H on metal and, where electrons are trapped, the nearby metal or pair of metals whose spheres gain most s electrons in r²SCAN. Beside an H, those must also match the metals that hold the electrons in our DFT code. If that leaves no O or no metal, the most changed one is added, which is that within 4 Å whose 1s level the defect moves most, up or down. In, Ga and Zn count as bonded to O within 2.65, 2.35 and 2.5 Å, and to H within 2.45, 2.2 and 2.25, and H to O within 1.3.", "film's_making": "The film is modelled by 8 cubic, periodic and stoichiometric cells of 180 atoms, with no surface and no hydrogen of their own. A learned potential cooled each from a melt, at 10 K/ps from 1,900 to 700 K, at no pressure. r²SCAN relaxed the cells to zero pressure, though a cube keeps a shear stress of about 1 GPa, and aged them: it put a vacancy (neutral, and +2) or a proton at each O, or a hydride beside each metal atom, relaxed, undid that and relaxed again, and kept any form that was over 0.04 eV lower with no O–O or metal–metal bond. A wider search can still find lower ones. A sputtered or ALD film isn't made so, and its structure may differ.", "known_errors": "An initial-state shift can have the wrong sign beside a defect: in our first 450 or so defects, r²SCAN's hole added 0.4 to 1.0 eV at a hydroxyl, and took 0.3 to 1.0 eV from a metal with trapped electrons, 0.2 ± 0.1 from a hydride's metal and 0.1 ± 0.2 from an O beside a vacancy. Beside a charged defect that was alone, with no free carriers, the shifts would be roughly 0.2 eV higher for each positive charge and lower for each negative one, which can be 100% of them, and that isn't added. The few drawn atoms leave the zero of the shifts with a hole unsure by about 0.04 eV, or 8% of a shift of 0.5 eV. In five defects' cells, a cutoff of 600 eV or four k-points moved r²SCAN's shifts by at most 0.01 eV, or 2% of their mean size. Between gases, such shifts were within about 5% of those of PySCF with all electrons, though each metal had only two or three gases. No larger cell was tried, and no second code has repeated a film.", "lab_check": "Against hydroxyls' measured O 1s shifts in eight crystalline hydroxides and oxyhydroxides, r²SCAN's were 14% (0.16 eV) off on average, mostly too small, which passes our bar of 25%. LAK's and HSE06's were 12% off. In amorphous InGaZnO₄, ZnGa₂O₄ and ZnAl₂O₄, seven separations of O 1s from a metal's line, less the same in that metal's own oxide, were 92% (0.23 eV) off in r²SCAN, which misses that bar, though the sources themselves scatter by 0.1 to 0.3 eV. The shifts of metal–metal bonds in GaSe and InSe had the right sign and were 33% too small, but are too few for a test. No shift at a vacancy or a hydride was checked.", "series": "XPS shifts: single H atoms in oxygen vacancies in amorphous In–Ga oxide (In:Ga = 1:1)", "cell": {"name": "cell 2, site 133", "atoms_with_no_defect": "In36 Ga36 O108", "side_Å": 13.21, "film's_density_g/cm³": 6.02}, "charge": "+1", "hydrogen_is": "H on metal", "metals_about_the_vacant_site_in_the_perfect_film": "In2Ga2", "atoms_within_4_Å_of_the_defect_or_described_below,_by_their_numbers_in_this_cell,_xyz_in_Å": "the vacant site: 1.22 1.14 -2.51; H 179: 0.00 0.00 0.00; Ga 50: 0.41 -1.10 1.03; O 156: 2.50 0.69 -1.29; Ga 61: 1.36 1.57 -0.18; In 24: 2.16 -0.79 -2.70; O 131: 0.24 -0.79 -3.35; Ga 47: 2.05 2.95 -3.76; O 136: -0.28 2.28 -0.68; O 73: 0.64 3.52 -2.76; O 88: 1.35 1.71 -4.93; O 93: 1.28 1.38 1.66; O 144: -2.22 -0.35 -1.31; O 100: 0.23 -2.63 -0.12; Ga 37: -1.88 1.45 -1.21; O 85: 2.25 -1.39 0.79; O 134: -2.28 1.34 0.85; In 3: -0.44 0.73 -4.79; O 132: 3.71 2.63 -3.16; O 137: -1.60 1.81 -3.22; O 120: -0.34 -1.32 2.68; O 165: 3.42 -0.19 -4.26; In 10: -0.60 2.46 1.86; O 141: 2.19 3.34 -0.35; In 35: 4.34 1.79 -1.35; In 26: -3.33 -0.69 0.47; Ga 41: -1.11 3.57 -3.37; Ga 59: 0.55 4.17 -0.95; O 172: -2.42 -2.64 0.84; In 6: -1.70 -1.51 -2.98; Ga 56: 2.06 -3.14 -0.16; Ga 51: -1.41 -3.46 -0.43; Ga 55: 3.76 -0.51 1.18", "atoms": [{"line": "O 1s of atom 85", "is": "the most changed O within 4 Å", "neighbours_(and_how_many_O_each_metal_has)": "Ga at 1.79 Å (4 O), Ga at 1.89 Å (3 O), Ga at 2.00 Å (5 O)", "from_the_defect_Å": 2.77, "in_the_perfect_film": "Ga at 1.83 Å (5 O), Ga at 1.85 Å (4 O), Ga at 1.94 Å (5 O)", "moved_from_there_Å": 0.29, "initial-state_shift_in_r²SCAN_eV": 0.2, "of_which_the_change_from_the_perfect_film_eV": 0.43, "shift_with_the_hole_eV": {"r²SCAN": 0.49, "LAK": 0.5, "HSE06": 0.49}}, {"line": "Ga 2p of atom 50", "is": "the nearest metal to an H on metal", "neighbours": "O at 1.82, 1.89 and 1.93 Å; H at 1.56 Å; nearest metal Ga at 2.88 Å", "from_the_defect_Å": 1.56, "in_the_perfect_film": "O at 1.80, 1.85, 1.88 and 1.93 Å; nearest metal Ga at 2.87 Å", "moved_from_there_Å": 0.31, "initial-state_shift_in_r²SCAN_eV": -0.02, "of_which_the_change_from_the_perfect_film_eV": -0.05, "shift_with_the_hole_eV": {"r²SCAN": -0.14, "LAK": -0.16, "HSE06": -0.15}}], "other_atoms_within_4_Å": {"columns": "the atom (and its neighbours), its distance from the defect in Å, its initial-state shift in r²SCAN, and the change in that from the perfect film, in eV", "rows": ["O 156 (In2Ga, was In2Ga2) 1.82 0.52 -0.04", "Ga 61 (4 O and 1 H, was 5 O) 2.08 0.29 -0.02", "In 24 (4 O, was 5 O) 2.15 0.54 -0.10", "O 131 (In3, was In3Ga) 2.32 0.04 -0.12", "Ga 47 (4 O, was 5 O) 2.36 0.14 0.00", "O 136 (InGa3) 2.39 0.04 -0.05", "O 73 (Ga3) 2.46 0.07 -0.01", "O 88 (In2Ga) 2.49 0.28 0.13", "O 93 (In2Ga, was InGa2) 2.51 0.21 -0.19", "O 144 (In2Ga) 2.60 -0.29 -0.14", "O 100 (Ga3) 2.65 0.10 -0.26", "Ga 37 (5 O) 2.66 -0.17 -0.05", "O 134 (In3Ga) 2.77 -0.40 -0.08", "In 3 (6 O) 2.85 0.19 -0.07", "O 132 (In2Ga) 2.98 0.08 -0.02", "O 137 (In2Ga2) 2.99 0.17 -0.05", "O 120 (In2Ga) 3.00 -0.27 0.18", "O 165 (In3Ga) 3.10 0.42 0.00", "In 10 (7 O, was 6 O) 3.15 0.38 0.16", "O 141 (Ga3) 3.23 0.34 -0.14", "In 35 (5 O) 3.39 0.03 -0.12", "In 26 (6 O) 3.44 0.20 -0.06", "Ga 41 (4 O) 3.48 0.08 -0.01", "Ga 59 (5 O) 3.48 -0.11 -0.12", "O 172 (In2Ga) 3.68 -0.29 -0.07", "In 6 (5 O) 3.75 -0.07 -0.26", "Ga 56 (5 O) 3.75 -0.08 0.02", "Ga 51 (4 O) 3.76 -0.19 -0.13", "Ga 55 (4 O, was 5 O) 3.98 0.32 0.18"]}, "initial-state_shifts_in_r²SCAN_of_the_cell's_107_O": {"mean_change_from_the_perfect_film_of_the_16_within_4_Å_eV": -0.03, "greatest_eV": {"here": 0.96, "at_the_same_sites_in_the_perfect_film": 1.05}, "number_over_+0.8_eV": {"here": 2, "at_the_same_sites_in_the_perfect_film": 2}}, "rough_addition_to_the_shifts_beside_the_defect_if_it_were_alone,_with_no_background_or_free_carriers,_as_a_point_charge_in_the_film's_calculated_static_permittivity_eV": 0.2, "mean_seconds_for_one_hole_on_16_vCPUs,_with_the_last_two_starting_from_r²SCAN's_orbitals": {"the start in PBEsol": 233, "r²SCAN": 391, "LAK": 622, "HSE06": 2488}, "run_times": ["r²SCAN ground state, with core levels and field gradients, in VASP, 2 runs (180 atoms): 407 to 885 s each on 16 vCPUs (AMD EPYC).", "single points with a core hole in r²SCAN, then LAK, then HSE06, in VASP, 2 runs (180 atoms): 3,158 to 4,314 s each on 16 vCPUs (AMD EPYC, Intel Xeon).", "LAK ground state, with core levels and field gradients, in VASP (180 atoms): 917 s on 16 vCPUs (AMD EPYC).", "HSE06 ground state, with core levels and field gradients, in VASP (180 atoms): 3,753 s on 16 vCPUs (AMD EPYC)."]}